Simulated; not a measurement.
{"subject": "Segregation of Cu in place of Si to the coincidence interface of tetragonal MoSi2(110) with β-Si3N4(0001)", "series": ["Guests in place of Si at the coincidence interface of tetragonal MoSi2(110) with β-Si3N4(0001), in which the guest changes", "Cu in place of Si at the interfaces of MoSi2 (C11b), in which the other material or the faces that meet changes"], "method": "Plane-wave PAW r²SCAN, at a cutoff of 510 eV, with no spin–orbit coupling, zero-point energy or entropy. The periodic cell has 110 sites and one guest for every 0.53 nm² of the interface, 7.8 Å from its images. Its size is fixed, and its second interface, whose atoms are held, is 13.6 Å away across the MoSi2. The learned potential PET-MAD proposed forms at the interface from 61 starts. r²SCAN relaxed 6 of those forms, mostly the likeliest to be lowest. The perfect crystal, in a cell of 81 sites, was searched likewise. Throughout, the perfect crystal included, the guest replaces one Si atom. It may prefer another sort of site, which isn't compared here. A guest beside a vacancy wasn't tried, and a large one may lie lower there. Nor was it tried on the sites of the Si3N4 or inside that, where it may lie lower. Relaxations ran to 0.015 eV/Å, looser than the program's default, on 6 k-points with a Gaussian smearing of 0.25 eV. Each energy is a single point on 42 k-points, at a smearing of 0.15 eV, with a search for lower electronic states, extrapolated to no smearing. In those the program solves a few k-points and interpolates to the rest, which isn't its default, and the search's trials take a coarser mesh. The other cells' meshes are about as dense. The other methods are such single points on r²SCAN's lowest structures, scaled to their own volume of MoSi2: PBEsol (480 eV, lengths × 0.9978) and RPBE (480 eV, lengths × 1.0101). Neighbours are an element's atoms up to 1.25 times as far as its nearest. A segregation energy is a form's energy less that of the guest's lowest form in the perfect crystal, so a negative one means that the interface binds it. The perfect crystal's lowest form was also relaxed in r²SCAN in a cell of 432 sites. That changes its lowest energy by -0.34 eV in r²SCAN, -0.26 eV in PBEsol and -0.27 eV in RPBE, and the segregation energies count from there. Whether the guest would dissolve or precipitate isn't tested.", "known_errors": "In our tests on 6 cases at interfaces, twice the area moved the lowest segregation energy by 0.04 eV on average (8% of the mean size, and at most 0.11 eV), and the change in the work of separation by 0.07 eV on average (8% of the mean size, and at most 0.18 eV). Harder searches on other potentials found a form over 0.05 eV lower, in the bulk or at the interface, in none of 20 random cases, and on the faces in 4 of 20. None of those tests had a compound wire or SiO2. In MoSi2 and WSi2 a defect's energy can converge slowly with the cell's size. So a weak binding's sign may differ at a lower coverage. ", "lab_check": "Too few measurements could be compared to pass or fail our segregation energies at interfaces. Against the only one, a loosely measured enthalpy at Al's interface with Al₂O₃, r²SCAN bound the guest too weakly, by 57% of the measured size.", "clean_interface": {"method": "r²SCAN", "surface_cells_of_wire_and_partner": [3, 1], "angle_between_their_shortest_lattice_vectors_deg": 29.9, "wire_strain_percent": 0, "partner_principal_strains_percent": [3.1, 2.8], "wire_thickness_A": 13.6, "partner_thickness_A": 12.1, "wire_atoms_in_a_full_layer": 9, "wire_atoms_added_at_the_interface": 0, "wires_outer_layers": [{"atoms": 9, "spacing_from_the_partners_first_layer_A": 2.05}], "pairs_across_the_interface": {"Mo-N": {"shortest_A": 2.8}, "Mo-Si": {"shortest_A": 2.46, "within_3.18_A": {"pairs_per_nm2": 5.6, "mean_A": 2.51}}, "Si-N": {"shortest_A": 1.77, "within_2.18_A": {"pairs_per_nm2": 7.5, "mean_A": 1.89}}, "Si-Si": {"shortest_A": 2.51, "within_2.66_A": {"pairs_per_nm2": 7.5, "mean_A": 2.57}}}, "work_of_separation_J_m2": 2.25, "work_of_adhesion_against_a_perfect_face_J_m2": 2.25, "work_of_parting_one_layer_within_the_wire_J_m2": 3.57, "found_by": "learned potentials' searches over translations and the number of the wire's formula units, with the lowest forms relaxed in r²SCAN. The orientation and termination were chosen, and the interface was kept sharp."}, "in_the_perfect_crystal": [{"form": "in place of Si", "r²SCAN": {"site_without_the_guest": {"neighbours": "9 Si at a mean 2.88 Å and 5 Mo at a mean 2.60 Å", "Voronoi_volume_A3": 13.4}, "guest_to_neighbours_A": {"Si": [2.51, 2.51, 2.51, 2.51, 2.53], "Mo": [2.65, 2.7, 2.7, 2.7, 2.7]}, "guest_Voronoi_volume_A3": 13.1, "largest_move_of_the_host_A": 0.1, "guest_Bader_charge_e": -0.18}}], "at_the_interface": [{"form": "in place of Si, 1.2 Å from the plane (the roomiest site)", "such_places_per_nm2": 1.88, "r²SCAN": {"site_without_the_guest": {"neighbours": "5 Si at a mean 2.67 Å, 4 Mo at a mean 2.60 Å and 4 N at a mean 3.47 Å", "Voronoi_volume_A3": 15.3}, "guest_to_neighbours_A": {"Si": [2.41, 2.54, 2.57, 2.57], "Mo": [2.6, 2.7, 2.73, 2.77], "N": [3.19, 3.21, 3.39, 3.64]}, "guest_Voronoi_volume_A3": 15.5, "largest_move_of_the_host_A": 0.12, "guest_Bader_charge_e": -0.13, "segregation_energy_eV": 0.22}}, {"form": "in place of Si, 1.0 Å from the plane", "such_places_per_nm2": 1.88, "r²SCAN": {"site_without_the_guest": {"neighbours": "1 N at a mean 2.10 Å, 4 Mo at a mean 2.62 Å and 8 Si at a mean 2.82 Å", "Voronoi_volume_A3": 13.2}, "guest_to_neighbours_A": {"N": [2.15], "Si": [2.44, 2.58, 2.7, 2.79, 2.8, 2.98], "Mo": [2.58, 2.61, 2.66, 2.69]}, "guest_Voronoi_volume_A3": 13.3, "largest_move_of_the_host_A": 0.11, "guest_Bader_charge_e": 0.03, "segregation_energy_eV": 0.22}}, {"form": "in place of Si, 1.2 Å from the plane", "such_places_per_nm2": 1.88, "r²SCAN": {"site_without_the_guest": {"neighbours": "5 Si at a mean 2.66 Å, 4 Mo at a mean 2.60 Å and 3 N at a mean 3.39 Å", "Voronoi_volume_A3": 15.1}, "guest_to_neighbours_A": {"Si": [2.46, 2.47, 2.61, 2.73, 3.03], "Mo": [2.6, 2.7, 2.71, 2.75], "N": [2.92, 3.15]}, "guest_Voronoi_volume_A3": 15.4, "largest_move_of_the_host_A": 0.11, "guest_Bader_charge_e": -0.03, "segregation_energy_eV": 0.44}}, {"form": "in place of Si, 0.9 Å from the plane (the tightest site)", "such_places_per_nm2": 1.88, "r²SCAN": {"site_without_the_guest": {"neighbours": "1 N at a mean 1.91 Å, 5 Si at a mean 2.63 Å and 4 Mo at a mean 2.68 Å", "Voronoi_volume_A3": 12.8}, "guest_to_neighbours_A": {"N": [2.05], "Si": [2.47, 2.5, 2.6, 2.68, 2.8], "Mo": [2.55, 2.72, 2.76, 2.79]}, "guest_Voronoi_volume_A3": 13.1, "largest_move_of_the_host_A": 0.13, "guest_Bader_charge_e": 0.12, "segregation_energy_eV": 0.67}}, {"form": "in place of Si, 0.6 Å from the plane", "such_places_per_nm2": 1.88, "r²SCAN": {"site_without_the_guest": {"neighbours": "1 N at a mean 1.77 Å", "Voronoi_volume_A3": 13.9}, "guest_to_neighbours_A": {"N": [1.94], "Si": [2.57, 2.59, 2.59, 2.71, 2.84]}, "guest_Voronoi_volume_A3": 13.8, "largest_move_of_the_host_A": 0.08, "guest_Bader_charge_e": 0.18, "segregation_energy_eV": 0.76}}, {"form": "in place of Si, 3.4 Å from the plane", "such_places_per_nm2": 1.88, "r²SCAN": {"site_without_the_guest": {"neighbours": "5 Si at a mean 2.59 Å and 5 Mo at a mean 2.61 Å", "Voronoi_volume_A3": 13.3}, "guest_to_neighbours_A": {"Si": [2.34, 2.5, 2.51, 2.52, 2.54], "Mo": [2.65, 2.66, 2.7, 2.71, 2.73]}, "guest_Voronoi_volume_A3": 13.0, "largest_move_of_the_host_A": 0.14, "guest_Bader_charge_e": -0.24, "segregation_energy_eV": 0.85}}], "lowest_form": {"segregation_energy_eV": {"r²SCAN": 0.22, "PBEsol": 0.22, "RPBE": 0.13}, "agreement": "The methods agree on the sign. In r²SCAN, PBEsol and RPBE the guest prefers the bulk. They span 0.09 eV, or 41% of the largest."}, "cohesion": {"method": "The cell is parted between its two materials by 13 Å of vacuum, with a dipole correction, and relaxed. The change in the work of separation is the guest's energy on the faces less that in its lowest form at the interface (Rice and Wang's measure), so a positive one strengthens it and a negative one embrittles it. This is ideal brittle parting, with no plasticity, and it matters only as far as the guest gathers there. r²SCAN relaxed 2 of the potential's forms on the faces. The two materials stay joined at the cell's second interface.", "lab_check": "This sort missed its lab check, of the sign of a guest's effect on adhesion. With the guest in the lowest form that counted on either face, r²SCAN (in some cases r²SCAN+rVV10) had the right sign in 12 of 13 cases where it lowers a measured adhesion, and in 6 of 11 where it raises one (3 of 11 before we found values on oxides' faces unsound, and stopped counting them). With the guest kept on the wire's face those were 9 of 13 and 9 of 11. Most of the measurements are loose, and a bare face can be far more reactive than a real one.", "doubts": ["Some of these results are doubtful; see the notes after them."], "with_the_guest_on_the_face_of_the_wire": {"form": "in place of Si, 0.2 Å beyond the outermost plane of the face of MoSi2", "r²SCAN": {"site_without_the_guest": {"neighbours": "4 Si at a mean 2.61 Å and 4 Mo at a mean 2.61 Å"}, "guest_to_neighbours_A": {"Si": [2.55, 2.59, 2.59, 2.7], "Mo": [2.67, 2.68, 2.68, 2.82]}, "largest_move_of_the_host_A": 0.06, "guest_Bader_charge_e": -0.05, "change_in_work_function_eV": 0.08, "segregation_energy_eV": -0.78}, "change_in_work_of_separation_eV_per_guest": {"r²SCAN": -1.0, "PBEsol": -0.96, "RPBE": -0.95}, "at_this_coverage": {"r²SCAN": {"J_m2": -0.3, "percent_of_the_clean_work": -13.4}}, "agreement": "The methods agree on the sign. In r²SCAN, PBEsol and RPBE it lowers the work of this parting, which may not be the easiest. They span 0.05 eV, or 5% of the largest."}, "with_the_guest_on_the_face_of_the_other_material": "No form there counted, so there's no value, though that parting may be the easier one.", "notes_on_the_results": {"doubts": ["So its faces are metastable, and the value of a guest that disturbs them is unsure by up to about 0.3 eV."]}}, "structure": {"about": "The lowest form at the interface, relaxed in r²SCAN, in Å, from the guest outwards. The interface is normal to z.", "cell": [[6.765, 3.918, 0.0], [-6.787, 3.918, 0.0], [-1.081, -1.004, 25.682]], "atoms": "Cu 0.00 0.00 0.00; Si -0.03 2.41 0.17; Si 2.16 -1.23 0.50; Si 1.13 0.72 -2.19; Si -2.38 -0.86 0.45; Mo -0.04 -2.60 -0.11; Mo -1.17 -0.58 -2.36; Mo 2.31 1.46 0.03; Mo -2.34 1.45 -0.28; Si 1.09 -1.85 -2.25; N -1.98 -1.32 2.12; N 0.61 2.45 1.98; Si -1.12 2.02 -2.36; N 0.30 -0.13 3.38; N 2.46 -1.51 2.22; Si -1.44 -0.36 3.49; Si 0.99 1.49 3.42; Si -2.62 2.07 2.09; Si 1.37 -1.53 3.53; Mo 3.37 -0.57 -2.35; Mo 1.10 3.33 -2.32; Si -3.43 0.72 -2.36; Si -0.09 -3.75 2.09; N -2.16 1.24 3.56; Si 3.71 1.20 2.16; Si 3.38 2.02 -2.20; Si 4.53 -0.02 0.06; Si -0.02 0.07 -4.54; Si -4.56 0.20 -0.18; N 0.35 -2.97 3.57; N 2.73 1.29 3.58; Si 2.25 -1.23 -4.54; Mo -0.01 -2.55 -4.57; Si -2.27 -1.24 -4.55; Mo 2.24 1.38 -4.56; Si -0.01 2.69 -4.57; Mo -2.28 1.38 -4.59; N 4.85 -0.15 2.13; N -1.96 -1.20 4.94; N 0.51 2.34 4.90; N 2.34 -1.58 4.98; Si -2.69 2.14 4.96; Si 5.62 0.73 -2.25; Si -0.19 -3.87 4.96; N 0.29 -0.15 6.36; Si 3.76 1.28 4.99; Si 4.50 0.07 -4.54; Si -4.55 0.06 -4.55; Si -1.47 -0.34 6.38; Si 1.00 1.48 6.36; Si 1.34 -1.58 6.40; N -2.21 1.28 6.40; N 4.81 -0.15 4.94; Mo -1.14 -0.58 -6.81; Si 1.12 0.73 -6.85; N 0.31 -3.03 6.40; N 2.76 1.30 6.41; Si 1.11 -1.89 -6.80; Si -1.15 2.03 -6.82; Mo 3.37 -0.58 -6.79; Mo 1.10 3.33 -6.80; Si -3.40 0.72 -6.85; Si 3.36 2.02 -6.83; N -1.99 -1.19 7.81; N 0.51 2.34 7.80; N 2.32 -1.60 7.83; Si -2.70 2.14 7.84; Si -0.20 -3.88 7.83; Si -3.02 -2.64 7.86; Si 5.64 0.73 -6.84; Si -0.02 0.07 -9.19; N 4.80 -0.15 7.86; N 0.28 -0.15 9.30; Mo -0.01 -2.53 -9.02; Si -1.48 -0.35 9.25; Mo -2.28 1.37 -9.03; Si 2.23 -1.24 -9.06; Mo 2.24 1.38 -9.04; Si 0.99 1.48 9.26; Si -2.27 -1.22 -9.11; Si -0.02 2.67 -9.10; Si 1.34 -1.58 9.27; N -2.20 1.27 9.27; N 0.30 -3.01 9.26; N 2.75 1.29 9.30; Si 4.51 0.07 -9.06; Si -4.55 0.07 -9.11; N -2.00 -1.26 10.64; N 0.47 2.39 10.65; N 2.39 -1.57 10.66; Si -2.66 2.14 10.73; Si -0.23 -3.83 10.72; Mo -1.15 -0.53 -11.38; Si -3.05 -2.67 10.78; Si 1.21 0.73 -11.52; Mo 3.37 -0.57 -11.17; Si -3.41 0.79 -11.25; Mo 1.14 3.33 -11.26; N 4.79 -0.15 10.85; Si 1.13 -2.02 -11.92; N 0.29 -0.14 12.15; Si -1.34 2.16 -11.89; Si -1.46 -0.45 12.06; Si 0.89 1.61 12.14; N -2.12 1.17 12.05; Si 1.47 -1.55 12.14; N 0.32 -2.87 12.03; Si 3.56 1.94 -11.70; N 2.67 1.37 12.20; Si 5.71 0.72 -11.21"}, "run_times": ["relaxations with the learned potential PET-MAD, which propose the guest's sites, 3 runs (81 to 110 atoms): 48 to 265 s each on 16 vCPUs (AMD EPYC).", "r²SCAN relaxation, 15 runs (81 to 110 atoms): 49 to 410 s each on 8 vCPUs (AMD EPYC, Intel Xeon).", "r²SCAN single point, with a search for lower electronic states, in the DFT code, 13 runs (81 to 110 atoms): 231 to 1,197 s each on 8 vCPUs (AMD EPYC, Intel Xeon).", "PBEsol stresses of the perfect crystal, for its lattice, in the DFT code (3 atoms): 20 s on 16 vCPUs (AMD EPYC).", "PBEsol single point, with a search for lower electronic states, in the DFT code, 8 runs (81 to 110 atoms): 127 to 852 s each on 8 vCPUs (AMD EPYC, Intel Xeon).", "RPBE stresses of the perfect crystal, for its lattice, in the DFT code (3 atoms): 19 s on 16 vCPUs (AMD EPYC).", "RPBE single point, with a search for lower electronic states, in the DFT code, 8 runs (81 to 110 atoms): 97 to 750 s each on 8 vCPUs (AMD EPYC, Intel Xeon).", "rev-vdW-DF2 stresses of the perfect crystal, for its lattice, in the DFT code (3 atoms): 36 s on 16 vCPUs (Intel Xeon).", "rev-vdW-DF2 single point, with a search for lower electronic states, in the DFT code, 2 runs (81 atoms): 126 to 232 s each on 8 vCPUs (AMD EPYC, Intel Xeon).", "r²SCAN relaxation (432 atoms): 21 s on one H100.", "r²SCAN single point, with a search for lower electronic states, in the DFT code, 2 runs (432 atoms): 52 to 69 s each on one H100.", "PBEsol single point, with a search for lower electronic states, in the DFT code, 2 runs (432 atoms): 22 to 31 s each on one H100.", "RPBE single point, with a search for lower electronic states, in the DFT code, 2 runs (432 atoms): 24 to 33 s each on one H100.", "rev-vdW-DF2 single point, with a search for lower electronic states, in the DFT code, 2 runs (432 atoms): 23 to 35 s each on one H100."]}